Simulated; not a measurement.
{"formula": "KHF2", "space_group": "I4/mcm", "property": "relaxed structure and ground state", "method": {"name": "r²SCANh", "program": "dft", "in_general": "The crystal is relaxed with density functional theory in a plane-wave PAW code, using r²SCANh, a hybrid of r²SCAN with a tenth of exact exchange, with spin. DFT starts from a learned potential's guess (PET-MAD or PET-OMat) where that lies near the starting structure, and from the starting structure too where the guess goes far. A few collinear magnetic orders are tried wherever a moment survives, and the relaxation keeps the starting symmetry unless such an order lowers it. All this is at 0 K, for perfectly ordered crystals, without zero-point energy, spin–orbit coupling, a Hubbard U or long-range dispersion forces. Here r²SCAN relaxes each crystal first and searches its magnetic orders. r²SCANh then relaxes it again on a coarser k-mesh, and its energy is corrected to the usual mesh by the change that r²SCAN shows between the two. That leaves an error of about 2 meV per atom in an insulator, and up to 20 in a metal. Where both functionals give a crystal no moments and a gap of over 0.15 eV, and r²SCAN shows that the coarser mesh displaces its structure, that is corrected in the same way."}, "structure": {"cell": {"a": 5.605, "c": 6.72}, "sites": [["K", "4a", 0, 0, 0.25], ["H", "4d", 0, 0.5, 0], ["F", "8h", 0.143, 0.643, 0]], "relaxed_in": "r²SCANh", "starting_structure": "a measured one from the Crystallography Open Database", "before_relaxation": {"space_group": "I4/mcm", "cell": {"a": 5.67, "c": 6.81}, "sites": [["K", "4a", 0, 0, 0.25], ["H", "4d", 0, 0.5, 0], ["F", "8h", 0.1408, 0.6408, 0]]}}, "values": {"volume_Å3_per_atom": 13.19, "density_g_per_cm3": 2.46, "formation_energy_eV_per_atom": -2.447, "band_gap_eV": 9.08, "least_direct_gap_eV": 9.09, "magnetic_order": "none"}, "measured": ["Measured at an unlisted temperature: a = 5.670 Å and c = 6.810 Å (Peterson and Levy, The Journal of Chemical Physics, 1952; COD 1009029). The relaxed volume is 3.6% smaller. In the measured cell, the relaxed fractional coordinates put every atom within 0.02 Å of its measured place."], "notes_on_the_results": {"notes": ["Relaxed KHF₂: space group I4/mcm, 8 atoms in the primitive cell, 13.19 Å³ per atom, 2.46 g/cm³", "Neighbours: K has 8 F at 2.73 Å [KF₈ square antiprism]. H has 2 F at 1.13 Å (180° apart). F has 1 H at 1.13 Å and 4 K at 2.73 Å. The shortest K–K distance is 3.36 Å.", "Formation energy: −2.447 eV per atom, from bcc K (space group Im-3m), H₂ molecules and F₂ molecules.", "Magnetism: no moments.", "r²SCAN had relaxed the crystal to 13.26 Å³ per atom.", "Band gap (r²SCANh): 9.08 eV, indirect, from the zone-boundary point k = (0, 0, 1) to Γ. The least direct gap is 9.09 eV, at Γ. On this structure r²SCAN's gap is 8.02 eV, and its least direct gap is 8.08 eV. Here k is in the reciprocal axes of the conventional cell."]}, "run_times": {"this_calculation": ["r²SCAN single point, 4 runs (8 atoms): from 2 s (7×7×7 k-mesh) to 6 s (5×5×5 k-mesh, spin-polarised) on 4 vCPUs (AMD EPYC), summing to 14 s.", "r²SCAN relaxation (8 atoms, 5×5×5 k-mesh, 3 steps): 3 s on 4 vCPUs (AMD EPYC).", "r²SCANh relaxation (8 atoms, 3×3×3 k-mesh, 4 steps): 11 s on 16 vCPUs (AMD EPYC).", "r²SCAN single point with band energies, 2 runs (8 atoms, 5×5×5 k-mesh): 1 s (bands at 6 k-points) and 3 s (bands at 60 k-points) on 4 vCPUs (AMD EPYC).", "r²SCANh single point with band energies, 2 runs (8 atoms, 75 k-points, bands at 1 k-point): 5 to 11 s each on 16 vCPUs.", "Together these used 8.6 vCPU-minutes."]}}